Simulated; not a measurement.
{"material": "amorphous SiO₂/largely crystalline HfO₂ with an oxide layer of 50% B and 50% Ca, at 10.9×10¹⁴ cations/cm²", "family": "thinner and thicker dipole layers between amorphous silica and largely crystalline hafnia", "design": {"dopant": "B", "codopant": "Ca", "share": 50, "cations": 12}, "added_cations_1e14_per_cm2": {"B": 5.44, "Ca": 5.44}, "method": "Learned potentials made this structure. NEP89 quenched the two films, and PET-MAD relaxed them, and then, with every mass set to 25 u, melted the middle of the stack at 5000 K, held it at 3200 K for 4.5 ps, cooled it to 1400 K in 9 ps and then to 100 K, and relaxed it. r²SCAN at 500 eV (PAW, Γ point, dipole correction) then relaxed it for up to 12 steps, towards 0.12 eV/Å. Atoms tagged 0 stayed where the potentials put them, and those tagged 2 moved as one body. The undoped stacks' and crystalline oxides' values were calculated beforehand in the DFT code, with the same PAW files. A threshold shift is the vacuum step of a blank, which is the same stack with a layer of HfO₂, less this stack's. The blank's layer has as many cations as this one. What HSE06 adds to the blank is taken from a blank with eight. No cell was tested for whether bonds still join the silica to the hafnia.", "check_against_measurements": "At this dose the method failed its check. With La, Al and Y, mean shifts from the blank were 0.37 V off, where predicting no shift gives 0.29, though the three came out in the measured order. From the stack with no layer, which wasn't the check's zero, they were 0.20 V off. The measured values were interpolated or scaled from other doses, and the other elements and quantities are unchecked at this one. No measured shift was compared for B. No measured shift was compared for Ca.", "limits": "There is no silicon channel, gate metal or fixed charge, and the layer was put at the interface by hand. The potentials have no explicit long-range electrostatics. PET-MAD's energies favour large dipoles more than r²SCAN's do, so it probably exaggerates differences between layers. The slab's free faces can set its gap. The melt's height is fixed by an assumed volume for each oxide, which the added thickness mostly repeats.", "note": "This is one small glass. Its step scatters from glass to glass by 0.6 to 1.2 V, depending on the layer, so only the mean of many is a prediction. A state's shares are as the DFT code divides it among the atoms, and another division would give other shares.", "zero_of_the_shifts": "The blank only adds HfO₂ to HfO₂, which should shift nothing, yet its vacuum step lies 0.41 ± 0.05 V from that of the stack with no layer, for an unknown cause. So the zero of these shifts is unsure by about that much, and those from the blank were mostly more negative than the measured ones.", "threshold_shift_of_all_cells_V": {"mean": -0.853, "standard_error": 0.074, "cells": 128, "mean_from_the_stack_with_no_layer": -0.443}, "r2SCAN": {"vacuum_step_hafnia_less_silica_eV": -0.983, "slab_gap_eV": 3.67, "highest_filled_state_shares": {"O": 0.95, "Si": 0.0, "Hf": 0.04, "Ca": 0.01, "B": 0.0}, "lowest_empty_state_shares": {"O": 0.36, "Si": 0.0, "Hf": 0.64, "Ca": 0.0, "B": 0.0}, "threshold_shift_V": -1.088, "largest_force_left_eV_per_angstrom": 1.267, "dopants": {"B": {"effective_coordination_number": 2.77, "oxygen_bond_angstrom": 1.36, "share_of_its_oxygens_on_Si": 0.25, "share_of_its_oxygens_on_Hf": 0.38}, "Ca": {"effective_coordination_number": 4.69, "oxygen_bond_angstrom": 2.335, "share_of_its_oxygens_on_Si": 0.32, "share_of_its_oxygens_on_Hf": 0.44}}, "Si_O_Si_bridges": 44, "oxygens_on_one_Si": 8, "O_O_bonds": 0}, "structure_from_the_learned_potentials": {"cell_angstrom": [10.5, 10.5, 30.0], "elements": "O O O Si O O Si Si O O O O O O Si O O Si Si O O O Si O O Si Si Si Si O O O Si Si O O O O O O O O O Si O Si O O O O O O Si Si Si O Si O Si O Si O O Si O Si Si O O O O O O O Hf Hf O O O Hf O O O Hf O Hf Hf O O O O Hf O Hf O O Hf O Hf O Hf O O Hf O Hf O O O O O O Hf O O O O Hf Hf Hf O O O O O Hf O Hf O O O Hf Hf Hf O O Hf O Hf O O O O O Ca O O Ca Ca Ca O O O Ca O B B O O O O B B O O O B B O Ca O", "tags": "010101000100110001111001111100000010100001110011001100111000000011110011212111122111122221111111211112222122122221112211222111121211211221221121111111111111111111111111111", "positions_angstrom": [[1.491, 1.993, 8.942], [2.039, 3.975, 10.474], [9.067, 2.102, 5.436], [5.177, 9.976, 13.451], [9.126, 8.83, 7.593], [8.12, 2.223, 12.558], [10.117, 4.784, 8.317], [3.852, 3.66, 6.605], [1.049, 8.034, 7.66], [4.48, 8.131, 10.521], [8.272, 7.332, 5.593], [5.706, 0.946, 8.163], [7.591, 1.644, 10.182], [0.395, 10.172, 9.145], [5.2, 6.271, 7.219], [8.322, 10.027, 5.398], [3.523, 3.583, 8.165], [0.815, 0.956, 9.997], [3.934, 6.638, 10.186], [0.932, 5.322, 12.353], [8.327, 7.671, 11.945], [2.605, 4.09, 5.692], [10.39, 8.672, 8.596], [1.89, 0.813, 11.28], [10.333, 5.079, 9.892], [8.675, 1.298, 11.365], [7.282, 7.717, 13.172], [1.213, 5.347, 10.774], [1.323, 4.971, 6.067], [8.034, 4.657, 5.789], [4.728, 7.453, 6.213], [4.507, 6.543, 8.667], [7.152, 0.854, 8.914], [3.943, 8.838, 6.509], [2.288, 6.523, 10.314], [4.949, 4.838, 6.515], [9.192, 3.691, 17.016], [9.481, 3.463, 7.613], [6.614, 1.457, 5.717], [8.233, 0.871, 7.695], [0.058, 4.29, 5.327], [6.383, 9.698, 9.402], [4.517, 5.539, 11.244], [4.743, 9.278, 9.355], [1.112, 4.947, 7.695], [1.286, 8.006, 6.048], [10.138, 1.794, 10.793], [3.817, 2.341, 10.499], [4.82, 10.1, 6.082], [6.773, 6.34, 7.48], [9.38, 0.332, 15.585], [9.919, 8.053, 10.002], [9.26, 3.594, 5.996], [5.319, 1.043, 6.572], [2.747, 2.969, 9.426], [4.043, 8.97, 14.117], [3.543, 0.848, 11.077], [9.29, 6.03, 7.678], [9.034, 8.709, 5.969], [0.013, 8.662, 5.319], [8.076, 6.075, 6.596], [2.578, 8.879, 5.659], [1.52, 6.485, 5.57], [8.101, 0.973, 6.072], [6.407, 9.089, 12.946], [5.485, 5.126, 12.502], [9.54, 8.653, 11.514], [0.291, 8.602, 12.477], [3.565, 8.89, 8.088], [4.25, 2.17, 6.176], [3.801, 10.484, 9.797], [8.868, 10.2, 11.499], [6.844, 5.442, 23.974], [6.901, 3.621, 20.67], [4.132, 5.68, 24.074], [4.532, 9.305, 20.402], [7.112, 7.886, 17.418], [8.701, 5.626, 19.29], [7.908, 7.469, 14.613], [4.249, 1.777, 24.114], [8.156, 0.328, 24.116], [3.977, 1.04, 19.953], [2.003, 4.547, 20.794], [0.998, 8.673, 19.841], [4.576, 3.952, 19.712], [6.914, 7.37, 23.288], [1.35, 3.636, 22.505], [5.211, 7.392, 24.507], [10.43, 3.56, 24.093], [1.196, 0.12, 20.511], [3.577, 5.985, 18.344], [4.344, 4.036, 17.663], [0.945, 5.18, 18.197], [4.992, 1.043, 16.308], [8.349, 1.313, 21.718], [1.011, 5.822, 15.412], [9.507, 9.15, 23.909], [3.335, 9.648, 21.968], [3.812, 5.812, 20.347], [9.486, 9.689, 19.466], [2.506, 0.798, 18.624], [7.973, 8.128, 24.681], [8.259, 6.253, 22.143], [9.122, 5.179, 23.668], [5.639, 2.026, 22.681], [5.807, 1.996, 19.855], [2.663, 2.186, 23.032], [4.842, 5.467, 22.259], [2.941, 9.25, 19.116], [2.278, 5.092, 23.511], [2.927, 0.069, 24.273], [8.431, 9.083, 22.199], [6.334, 3.948, 22.526], [10.022, 3.329, 19.6], [6.197, 0.079, 20.558], [1.154, 3.48, 15.742], [10.206, 6.839, 24.154], [4.122, 9.006, 23.743], [7.937, 3.952, 18.547], [9.602, 1.18, 20.048], [4.58, 3.727, 24.588], [5.44, 0.087, 24.234], [7.967, 3.367, 23.572], [5.462, 2.187, 17.929], [5.093, 7.413, 20.175], [0.059, 5.327, 20.017], [6.345, 4.674, 17.523], [9.334, 1.872, 23.451], [7.687, 4.043, 14.071], [0.154, 0.422, 24.061], [10.408, 7.251, 20.731], [0.592, 3.182, 17.723], [6.776, 0.187, 22.608], [2.065, 6.676, 17.187], [0.812, 7.959, 18.02], [2.825, 7.42, 23.969], [1.636, 0.29, 22.54], [2.624, 2.808, 18.073], [1.242, 6.897, 22.762], [5.747, 8.841, 22.34], [0.281, 1.927, 21.91], [10.453, 5.109, 22.119], [0.784, 8.866, 22.877], [0.473, 1.245, 18.29], [8.196, 7.71, 20.241], [3.287, 2.842, 13.717], [3.013, 4.945, 16.185], [1.469, 2.873, 12.622], [8.59, 9.651, 17.294], [6.571, 5.966, 15.558], [4.774, 4.7, 13.928], [2.379, 7.221, 20.958], [5.135, 8.026, 16.08], [1.514, 7.266, 13.571], [10.358, 2.014, 13.995], [3.996, 8.324, 15.328], [6.123, 8.635, 16.922], [7.893, 1.835, 19.037], [4.687, 3.05, 15.675], [6.208, 6.482, 12.985], [6.11, 10.001, 17.14], [4.204, 3.477, 14.412], [1.773, 4.68, 15.686], [5.654, 0.544, 14.531], [2.796, 7.811, 15.664], [4.391, 0.316, 12.305], [7.423, 3.404, 12.924], [9.871, 1.142, 14.767], [6.459, 3.899, 12.043], [9.674, 4.293, 14.866], [3.27, 0.375, 16.839]]}, "structure_after_r2SCAN": {"cell_angstrom": [10.5, 10.5, 30.0], "elements": "O O O Si O O Si Si O O O O O O Si O O Si Si O O O Si O O Si Si Si Si O O O Si Si O O O O O O O O O Si O Si O O O O O O Si Si Si O Si O Si O Si O O Si O Si Si O O O O O O O Hf Hf O O O Hf O O O Hf O Hf Hf O O O O Hf O Hf O O Hf O Hf O Hf O O Hf O Hf O O O O O O Hf O O O O Hf Hf Hf O O O O O Hf O Hf O O O Hf Hf Hf O O Hf O Hf O O O O O Ca O O Ca Ca Ca O O O Ca O B B O O O O B B O O O B B O Ca O", "tags": "010101000100110001111001111100000010100001110011001100111000000011110011212111122111122221111111211112222122122221112211222111121211211221221121111111111111111111111111111", "positions_angstrom": [[1.491, 1.993, 8.942], [2.016, 3.982, 10.473], [9.067, 2.102, 5.436], [5.168, 9.953, 13.424], [9.126, 8.83, 7.593], [8.216, 2.311, 12.52], [10.117, 4.784, 8.317], [3.852, 3.66, 6.605], [1.049, 8.034, 7.66], [4.418, 8.146, 10.515], [8.272, 7.332, 5.593], [5.706, 0.946, 8.163], [7.603, 1.66, 10.167], [0.422, 10.151, 9.166], [5.2, 6.271, 7.219], [8.322, 10.027, 5.398], [3.523, 3.583, 8.165], [0.864, 0.94, 10.009], [3.862, 6.67, 10.127], [0.891, 5.4, 12.334], [8.369, 7.654, 12.036], [2.605, 4.09, 5.692], [10.39, 8.672, 8.596], [1.931, 0.823, 11.284], [10.308, 5.066, 9.891], [8.692, 1.31, 11.344], [7.221, 7.619, 13.161], [1.189, 5.344, 10.767], [1.323, 4.971, 6.067], [8.034, 4.657, 5.789], [4.728, 7.453, 6.213], [4.507, 6.543, 8.667], [7.152, 0.854, 8.914], [3.943, 8.838, 6.509], [2.224, 6.559, 10.287], [4.949, 4.838, 6.515], [8.633, 4.118, 16.621], [9.481, 3.463, 7.613], [6.614, 1.457, 5.717], [8.233, 0.871, 7.695], [0.058, 4.29, 5.327], [6.367, 9.703, 9.42], [4.448, 5.491, 11.066], [4.718, 9.307, 9.363], [1.112, 4.947, 7.695], [1.286, 8.006, 6.048], [10.161, 1.761, 10.788], [3.858, 2.372, 10.459], [4.82, 10.1, 6.082], [6.773, 6.34, 7.48], [9.204, -0.622, 14.872], [9.837, 8.052, 9.977], [9.26, 3.594, 5.996], [5.319, 1.043, 6.572], [2.744, 2.982, 9.433], [3.966, 8.921, 13.936], [3.577, 0.907, 11.085], [9.29, 6.03, 7.678], [9.034, 8.709, 5.969], [0.013, 8.662, 5.319], [8.076, 6.075, 6.596], [2.578, 8.879, 5.659], [1.52, 6.485, 5.57], [8.101, 0.973, 6.072], [6.439, 9.037, 13.095], [5.421, 5.068, 12.276], [9.5, 8.687, 11.48], [0.309, 8.733, 12.357], [3.565, 8.89, 8.088], [4.25, 2.17, 6.176], [3.785, 10.521, 9.79], [8.773, 10.201, 11.465], [6.267, 5.682, 23.582], [6.352, 3.909, 20.299], [3.555, 5.919, 23.682], [3.957, 9.568, 19.945], [6.778, 8.221, 17.493], [8.191, 5.877, 18.938], [7.754, 7.137, 14.593], [3.672, 2.016, 23.722], [7.579, 0.567, 23.724], [3.381, 1.242, 19.557], [1.433, 4.71, 20.391], [0.4, 8.936, 19.488], [3.973, 4.092, 19.416], [6.336, 7.609, 22.896], [0.773, 3.875, 22.113], [4.633, 7.632, 24.115], [9.853, 3.799, 23.701], [0.643, 0.404, 20.103], [3.063, 6.119, 18.013], [3.756, 4.18, 17.358], [0.419, 5.418, 17.776], [4.45, 1.081, 16.179], [7.777, 1.55, 21.319], [0.667, 6.265, 15.103], [8.929, 9.389, 23.517], [2.734, 9.831, 21.546], [3.235, 5.995, 20.012], [9.022, 9.916, 19.047], [1.871, 1.052, 18.258], [7.395, 8.367, 24.289], [7.682, 6.492, 21.751], [8.545, 5.419, 23.276], [5.062, 2.266, 22.289], [5.239, 2.237, 19.556], [2.086, 2.426, 22.64], [4.265, 5.706, 21.867], [2.301, 9.451, 18.711], [1.701, 5.332, 23.119], [2.35, 0.308, 23.881], [7.854, 9.323, 21.807], [5.757, 4.188, 22.134], [9.497, 3.564, 19.149], [5.613, 0.334, 20.208], [0.578, 3.88, 15.145], [9.628, 7.079, 23.762], [3.544, 9.246, 23.351], [7.424, 4.197, 18.24], [9.018, 1.434, 19.623], [4.002, 3.966, 24.196], [4.863, 0.327, 23.842], [7.39, 3.606, 23.18], [4.874, 2.349, 17.647], [4.433, 7.645, 19.805], [-0.448, 5.591, 19.628], [5.764, 4.841, 17.297], [8.756, 2.111, 23.058], [7.448, 4.056, 13.962], [-0.423, 0.661, 23.669], [9.8, 7.505, 20.328], [-0.019, 3.442, 17.231], [6.199, 0.426, 22.216], [1.593, 6.918, 16.909], [0.196, 8.165, 17.634], [2.248, 7.659, 23.577], [1.058, 0.53, 22.148], [2.0, 3.054, 17.671], [0.665, 7.136, 22.37], [5.17, 9.08, 21.948], [-0.305, 2.175, 21.511], [9.882, 5.349, 21.712], [0.207, 9.105, 22.485], [-0.145, 1.51, 17.81], [7.572, 7.963, 19.842], [3.249, 2.685, 13.318], [2.552, 5.142, 15.796], [1.168, 2.849, 12.794], [8.69, 9.096, 16.865], [6.086, 5.631, 15.224], [4.592, 4.666, 13.639], [1.727, 7.328, 20.543], [4.994, 7.952, 15.917], [1.645, 7.467, 13.325], [10.604, 1.184, 13.801], [3.874, 8.328, 15.19], [5.622, 8.699, 16.996], [7.318, 2.119, 18.695], [4.276, 3.156, 15.437], [6.13, 6.444, 12.768], [5.001, 9.929, 17.359], [3.984, 3.442, 14.107], [1.313, 5.022, 15.263], [5.507, 0.465, 14.615], [2.616, 8.005, 15.542], [4.546, 0.308, 12.205], [7.357, 3.404, 12.798], [9.948, 0.25, 14.315], [6.429, 3.857, 11.848], [9.19, 5.239, 14.605], [2.594, 0.661, 16.454]]}, "run_times": ["melt and quench of 2 cells with the learned potential PET-MAD, 64 runs (171 atoms): 2,069 to 6,524 s each on 4 vCPUs (AMD EPYC, Intel Xeon).", "r²SCAN relaxation, 128 runs (171 atoms): 123 to 849 s each on 16 vCPUs (AMD EPYC, Intel Xeon).", "HSE06 single point, 4 runs (171 atoms): 473 to 707 s each on 16 vCPUs (AMD EPYC)."]}